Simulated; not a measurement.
{"material": "amorphous Al₀.₆Zn₀.₄O₁.₃ on 4H-SiC", "family": "amorphous insulators on GaN and silicon carbide", "design": {"channel": "4H-SiC", "host": "Al", "guest": "Zn", "share": 0.4, "nitrogen": 0}, "what": "one periodic stack of amorphous Al₀.₆Zn₀.₄O₁.₃ and 4H-SiC(0001), with two interfaces", "formula": "Al32Zn21C120H24O81Si120", "method": "Quenched from the melt with the learned potential PET-MAD, and partly relaxed in r²SCAN with the channel's inner planes held. The barriers use this stack's line-up, HSE06 edges for the channel, and dielectric-dependent PBE0 edges for the vibrating glass. The channel is two mirrored halves, whose backs are capped with hydrogen and face each other across a gap.", "check_against_measurements": {"summary": "Barriers for holes were compared with 18 photoemission values from three groups, mostly of simple oxides on GaN. A change of insulator within one group's values was 0.63 eV off, against 1.03 eV for predicting no change, but among the metal oxides alone it was hardly better than predicting no change. Barriers for electrons failed the same check (1.6 eV off, no better than no change), and oxynitrides, the interface's own dipole and the other properties are unchecked.", "properties": {"barrier for holes": {"bar": "missed, with an error in a change of 0.63 eV, where 0.5 was allowed and predicting no change gives 1.03", "least_change_taken_as_resolved": "0.65 eV"}}, "failed": {"barrier for electrons": "an error in a change of 1.63 eV, against a bar of 0.50 and 1.60 for predicting no change"}}, "known_limit": "Against 12 measured cases on GaN and SiC, ten of this method's conduction edges were within about 0.8 eV, as often high as low. MgO's was about 3 eV too low, and that of an oxide of Al and Ti 1.5 eV too high. So a change in the barrier for electrons between insulators was no better than predicting none.", "caveats": ["By our own rule, a cell is partly crystallised if its cations' strongest Bragg peak is over half a perfect crystal's. Glassy ones have 0.15 to 0.4 of it, and some lie between.", "The hybrid's gaps of these glasses can miss those of real films by about 2 eV either way. Silica's is 9.9 eV against a measured 8.9 (Afanas'ev and Stesmans, 2000), and MgO's barriers on GaN are 2.3 eV for holes and 0.1 for electrons, against a measured 1.2 and 2.8 (Supardan and colleagues, 2019)."], "against_photoemission": "This very pair wasn't compared. In the check's Al₂O₃ on 4H-SiC, the insulator's conduction edge over the channel's valence edge is 0.82 eV below one group's measured value, and the barrier for holes is 0.71 eV above one group's measured value. This design may miss by another amount.", "quench_ps": 14.1, "partly_crystallised": false, "strongest_bragg_peak_of_the_cations": 0.219, "barriers_ev": {"electrons": 0.022, "holes": 2.505}, "r2scan_gap_at_one_k_point_ev": 2.364, "largest_force_left_ev_angstrom": 0.122, "structure_from_learned_potential": {"lattice_angstrom": [[9.228, 5.328, 0.0], [-9.228, 5.328, 0.0], [0.0, 0.0, 47.013]], "sites_fractional": [["Si", 0.0002, 0.5, 0.5831], ["Si", 0.163, 0.8345, 0.5826], ["Si", 0.9995, 0.0057, 0.5834], ["Si", 0.1656, 0.3362, 0.5809], ["Si", 0.3338, 0.6683, 0.583], ["Si", 0.3288, 0.1674, 0.5831], ["Si", 0.496, 0.4989, 0.5835], ["Si", 0.6694, 0.8344, 0.5842], ["Si", 0.4916, 0.9958, 0.5853], ["Si", 0.6648, 0.3338, 0.5843], ["Si", 0.8333, 0.6676, 0.5837], ["Si", 0.8334, 0.1702, 0.5827], ["C", 0.1668, 0.6682, 0.5699], ["C", 0.3304, 0.0013, 0.5699], ["C", 0.1656, 0.1689, 0.5689], ["C", 0.3327, 0.5026, 0.5692], ["C", 0.5009, 0.8343, 0.5706], ["C", 0.4983, 0.3332, 0.5705], ["C", 0.6654, 0.6657, 0.5705], ["C", 0.8323, 0.0021, 0.5699], ["C", 0.662, 0.1647, 0.5713], ["C", 0.8327, 0.5001, 0.5704], ["C", 0.9977, 0.8364, 0.5701], ["C", 0.9988, 0.3349, 0.5686], ["Si", 0.1668, 0.6668, 0.5295], ["Si", 0.333, 0.0003, 0.5297], ["Si", 0.1663, 0.1666, 0.5291], ["Si", 0.3335, 0.5009, 0.5291], ["Si", 0.5004, 0.8338, 0.53], ["Si", 0.4999, 0.3333, 0.5298], ["Si", 0.6665, 0.6665, 0.5299], ["Si", 0.833, 0.0002, 0.5296], ["Si", 0.6653, 0.1659, 0.5302], ["Si", 0.833, 0.4998, 0.5298], ["Si", 0.9995, 0.834, 0.5296], ["Si", 0.9996, 0.3335, 0.5289], ["C", 0.1667, 0.5, 0.5161], ["C", 0.3333, 0.8333, 0.5161], ["C", 0.1667, 1.0, 0.5161], ["C", 0.3333, 0.3333, 0.5161], ["C", 0.5, 0.6667, 0.5161], ["C", 0.5, 0.1667, 0.5161], ["C", 0.6667, 0.5, 0.5161], ["C", 0.8333, 0.8333, 0.5161], ["C", 0.6667, 1.0, 0.5161], ["C", 0.8333, 0.3333, 0.5161], ["C", 0.0, 0.6667, 0.5161], ["C", 0.0, 0.1667, 0.5161], ["Si", 0.1667, 0.5, 0.4758], ["Si", 0.3333, 0.8333, 0.4758], ["Si", 0.1667, 1.0, 0.4758], ["Si", 0.3333, 0.3333, 0.4758], ["Si", 0.5, 0.6667, 0.4758], ["Si", 0.5, 0.1667, 0.4758], ["Si", 0.6667, 0.5, 0.4758], ["Si", 0.8333, 0.8333, 0.4758], ["Si", 0.6667, 1.0, 0.4758], ["Si", 0.8333, 0.3333, 0.4758], ["Si", 0.0, 0.6667, 0.4758], ["Si", 0.0, 0.1667, 0.4758], ["C", 0.1667, 0.6667, 0.4624], ["C", 0.3333, 0.0, 0.4624], ["C", 0.1667, 0.1667, 0.4624], ["C", 0.3333, 0.5, 0.4624], ["C", 0.5, 0.8333, 0.4624], ["C", 0.5, 0.3333, 0.4624], ["C", 0.6667, 0.6667, 0.4624], ["C", 0.8333, 0.0, 0.4624], ["C", 0.6667, 0.1667, 0.4624], ["C", 0.8333, 0.5, 0.4624], ["C", 0.0, 0.8333, 0.4624], ["C", 0.0, 0.3333, 0.4624], ["Si", 0.1667, 0.6667, 0.4222], ["Si", 0.3333, 0.0, 0.4222], ["Si", 0.1667, 0.1667, 0.4222], ["Si", 0.3333, 0.5, 0.4222], ["Si", 0.5, 0.8333, 0.4222], ["Si", 0.5, 0.3333, 0.4222], ["Si", 0.6667, 0.6667, 0.4222], ["Si", 0.8333, 0.0, 0.4222], ["Si", 0.6667, 0.1667, 0.4222], ["Si", 0.8333, 0.5, 0.4222], ["Si", 0.0, 0.8333, 0.4222], ["Si", 0.0, 0.3333, 0.4222], ["C", 1.0, 0.5, 0.409], ["C", 0.1667, 0.8333, 0.409], ["C", 0.0, 0.0, 0.409], ["C", 0.1667, 0.3333, 0.409], ["C", 0.3333, 0.6667, 0.409], ["C", 0.3333, 0.1667, 0.409], ["C", 0.5, 0.5, 0.409], ["C", 0.6667, 0.8333, 0.409], ["C", 0.5, 1.0, 0.409], ["C", 0.6667, 0.3333, 0.409], ["C", 0.8333, 0.6667, 0.409], ["C", 0.8333, 0.1667, 0.409], ["Si", 1.0, 0.5, 0.3687], ["Si", 0.1667, 0.8333, 0.3687], ["Si", 0.0, 0.0, 0.3687], ["Si", 0.1667, 0.3333, 0.3687], ["Si", 0.3333, 0.6667, 0.3687], ["Si", 0.3333, 0.1667, 0.3687], ["Si", 0.5, 0.5, 0.3687], ["Si", 0.6667, 0.8333, 0.3687], ["Si", 0.5, 1.0, 0.3687], ["Si", 0.6667, 0.3333, 0.3687], ["Si", 0.8333, 0.6667, 0.3687], ["Si", 0.8333, 0.1667, 0.3687], ["C", 0.1667, 0.6667, 0.3553], ["C", 0.3333, 0.0, 0.3553], ["C", 0.1667, 0.1667, 0.3553], ["C", 0.3333, 0.5, 0.3553], ["C", 0.5, 0.8333, 0.3553], ["C", 0.5, 0.3333, 0.3553], ["C", 0.6667, 0.6667, 0.3553], ["C", 0.8333, 0.0, 0.3553], ["C", 0.6667, 0.1667, 0.3553], ["C", 0.8333, 0.5, 0.3553], ["C", 0.0, 0.8333, 0.3553], ["C", 0.0, 0.3333, 0.3553], ["H", 0.1667, 0.6667, 0.3325], ["H", 0.3333, 0.0, 0.3325], ["H", 0.1667, 0.1667, 0.3325], ["H", 0.3333, 0.5, 0.3325], ["H", 0.5, 0.8333, 0.3325], ["H", 0.5, 0.3333, 0.3325], ["H", 0.6667, 0.6667, 0.3325], ["H", 0.8333, 0.0, 0.3325], ["H", 0.6667, 0.1667, 0.3325], ["H", 0.8333, 0.5, 0.3325], ["H", 0.0, 0.8333, 0.3325], ["H", 0.0, 0.3333, 0.3325], ["Si", 0.0031, 0.5001, 0.9996], ["Si", 0.1694, 0.8328, 0.0022], ["Si", 0.0039, 0.0001, 0.0005], ["Si", 0.1667, 0.3356, 0.0003], ["Si", 0.3314, 0.6663, 0.0008], ["Si", 0.337, 0.1686, 0.9993], ["Si", 0.5035, 0.5087, 0.9991], ["Si", 0.6716, 0.8381, 1.0], ["Si", 0.4999, 0.9974, 1.0], ["Si", 0.6664, 0.3359, 0.9989], ["Si", 0.836, 0.6676, 0.0009], ["Si", 0.8294, 0.1663, 0.999], ["C", 0.1667, 0.6659, 0.0144], ["C", 0.3359, 0.0015, 0.0134], ["C", 0.1691, 0.1687, 0.0127], ["C", 0.3343, 0.5016, 0.0131], ["C", 0.5014, 0.8323, 0.0133], ["C", 0.5013, 0.3385, 0.0122], ["C", 0.67, 0.6707, 0.0134], ["C", 0.8372, 0.0033, 0.0127], ["C", 0.6642, 0.1673, 0.0128], ["C", 0.835, 0.4996, 0.0128], ["C", 0.0028, 0.8345, 0.0143], ["C", 0.9981, 0.3317, 0.0131], ["Si", 0.1664, 0.6662, 0.0541], ["Si", 0.3342, 0.0007, 0.0537], ["Si", 0.1671, 0.1671, 0.0534], ["Si", 0.3337, 0.5003, 0.0535], ["Si", 0.5003, 0.8331, 0.0536], ["Si", 0.5003, 0.3345, 0.053], ["Si", 0.667, 0.6673, 0.0536], ["Si", 0.8341, 0.0008, 0.0534], ["Si", 0.6662, 0.167, 0.0532], ["Si", 0.8336, 0.4995, 0.0533], ["Si", 0.0003, 0.8335, 0.0541], ["Si", 0.9992, 0.3327, 0.0534], ["C", 0.1667, 0.5, 0.0668], ["C", 0.3333, 0.8333, 0.0668], ["C", 0.1667, 1.0, 0.0668], ["C", 0.3333, 0.3333, 0.0668], ["C", 0.5, 0.6667, 0.0668], ["C", 0.5, 0.1667, 0.0668], ["C", 0.6667, 0.5, 0.0668], ["C", 0.8333, 0.8333, 0.0668], ["C", 0.6667, 1.0, 0.0668], ["C", 0.8333, 0.3333, 0.0668], ["C", 0.0, 0.6667, 0.0668], ["C", 0.0, 0.1667, 0.0668], ["Si", 0.1667, 0.5, 0.1071], ["Si", 0.3333, 0.8333, 0.1071], ["Si", 0.1667, 1.0, 0.1071], ["Si", 0.3333, 0.3333, 0.1071], ["Si", 0.5, 0.6667, 0.1071], ["Si", 0.5, 0.1667, 0.1071], ["Si", 0.6667, 0.5, 0.1071], ["Si", 0.8333, 0.8333, 0.1071], ["Si", 0.6667, 1.0, 0.1071], ["Si", 0.8333, 0.3333, 0.1071], ["Si", 0.0, 0.6667, 0.1071], ["Si", 0.0, 0.1667, 0.1071], ["C", 0.1667, 0.6667, 0.1205], ["C", 0.3333, 0.0, 0.1205], ["C", 0.1667, 0.1667, 0.1205], ["C", 0.3333, 0.5, 0.1205], ["C", 0.5, 0.8333, 0.1205], ["C", 0.5, 0.3333, 0.1205], ["C", 0.6667, 0.6667, 0.1205], ["C", 0.8333, 0.0, 0.1205], ["C", 0.6667, 0.1667, 0.1205], ["C", 0.8333, 0.5, 0.1205], ["C", 0.0, 0.8333, 0.1205], ["C", 0.0, 0.3333, 0.1205], ["Si", 0.1667, 0.6667, 0.1607], ["Si", 0.3333, 0.0, 0.1607], ["Si", 0.1667, 0.1667, 0.1607], ["Si", 0.3333, 0.5, 0.1607], ["Si", 0.5, 0.8333, 0.1607], ["Si", 0.5, 0.3333, 0.1607], ["Si", 0.6667, 0.6667, 0.1607], ["Si", 0.8333, 0.0, 0.1607], ["Si", 0.6667, 0.1667, 0.1607], ["Si", 0.8333, 0.5, 0.1607], ["Si", 0.0, 0.8333, 0.1607], ["Si", 0.0, 0.3333, 0.1607], ["C", 1.0, 0.5, 0.1739], ["C", 0.1667, 0.8333, 0.1739], ["C", 0.0, 0.0, 0.1739], ["C", 0.1667, 0.3333, 0.1739], ["C", 0.3333, 0.6667, 0.1739], ["C", 0.3333, 0.1667, 0.1739], ["C", 0.5, 0.5, 0.1739], ["C", 0.6667, 0.8333, 0.1739], ["C", 0.5, 1.0, 0.1739], ["C", 0.6667, 0.3333, 0.1739], ["C", 0.8333, 0.6667, 0.1739], ["C", 0.8333, 0.1667, 0.1739], ["Si", 1.0, 0.5, 0.2142], ["Si", 0.1667, 0.8333, 0.2142], ["Si", 0.0, 0.0, 0.2142], ["Si", 0.1667, 0.3333, 0.2142], ["Si", 0.3333, 0.6667, 0.2142], ["Si", 0.3333, 0.1667, 0.2142], ["Si", 0.5, 0.5, 0.2142], ["Si", 0.6667, 0.8333, 0.2142], ["Si", 0.5, 1.0, 0.2142], ["Si", 0.6667, 0.3333, 0.2142], ["Si", 0.8333, 0.6667, 0.2142], ["Si", 0.8333, 0.1667, 0.2142], ["C", 0.1667, 0.6667, 0.2276], ["C", 0.3333, 0.0, 0.2276], ["C", 0.1667, 0.1667, 0.2276], ["C", 0.3333, 0.5, 0.2276], ["C", 0.5, 0.8333, 0.2276], ["C", 0.5, 0.3333, 0.2276], ["C", 0.6667, 0.6667, 0.2276], ["C", 0.8333, 0.0, 0.2276], ["C", 0.6667, 0.1667, 0.2276], ["C", 0.8333, 0.5, 0.2276], ["C", 0.0, 0.8333, 0.2276], ["C", 0.0, 0.3333, 0.2276], ["H", 0.1667, 0.6667, 0.2504], ["H", 0.3333, 0.0, 0.2504], ["H", 0.1667, 0.1667, 0.2504], ["H", 0.3333, 0.5, 0.2504], ["H", 0.5, 0.8333, 0.2504], ["H", 0.5, 0.3333, 0.2504], ["H", 0.6667, 0.6667, 0.2504], ["H", 0.8333, 0.0, 0.2504], ["H", 0.6667, 0.1667, 0.2504], ["H", 0.8333, 0.5, 0.2504], ["H", 0.0, 0.8333, 0.2504], ["H", 0.0, 0.3333, 0.2504], ["O", 0.4039, 0.7119, 0.8664], ["Al", 0.9066, 0.4839, 0.694], ["O", 0.4884, 0.9733, 0.965], ["O", 0.2623, 0.2145, 0.6692], ["O", 0.0419, 0.2261, 0.6601], ["O", 0.0199, 0.988, 0.9651], ["Zn", 0.1932, 0.357, 0.7817], ["Al", 0.331, 0.8283, 0.9463], ["Al", 0.4275, 0.2146, 0.7739], ["O", 0.8945, 0.3537, 0.6658], ["Al", 0.9972, 0.7361, 0.8423], ["Al", 0.6849, 0.0136, 0.9379], ["Zn", 0.8931, 0.2006, 0.6926], ["O", 0.9474, 0.8334, 0.6629], ["O", 0.7929, 0.9918, 0.7546], ["Al", 0.6446, 0.2396, 0.8146], ["Al", 0.9774, 0.1897, 0.9017], ["Zn", 0.1745, 0.1742, 0.9472], ["O", 0.2903, 0.5593, 0.8219], ["Zn", 0.7357, 0.7249, 0.6499], ["Al", 0.1429, 0.3804, 0.8473], ["Al", 0.0041, 0.3396, 0.6365], ["Al", 0.193, 0.9282, 0.7434], ["O", 0.148, 0.7159, 0.6609], ["O", 0.5446, 0.6527, 0.6658], ["Zn", 0.6454, 0.7851, 0.7512], ["Al", 0.433, 0.5882, 0.8451], ["O", 0.4777, 0.4951, 0.6179], ["O", 0.1492, 0.2021, 0.9083], ["O", 0.5784, 0.1105, 0.8428], ["O", 0.6786, 0.8513, 0.9647], ["O", 0.0077, 0.3578, 0.9188], ["O", 0.6662, 0.3419, 0.9639], ["O", 0.1712, 0.7691, 0.7604], ["Zn", 0.6091, 0.4475, 0.9368], ["O", 0.8406, 0.5515, 0.6662], ["O", 0.2396, 0.9141, 0.7081], ["Al", 0.1507, 0.618, 0.7412], ["O", 0.3065, 0.1694, 0.618], ["Al", 0.1581, 0.482, 0.9426], ["O", 0.8033, 0.1557, 0.9645], ["O", 0.0677, 0.3005, 0.8133], ["O", 0.5489, 0.3237, 0.8019], ["O", 0.3202, 0.9493, 0.9194], ["Al", 0.8304, 0.6411, 0.9012], ["Al", 0.1541, 0.1798, 0.6369], ["O", 0.8515, 0.1876, 0.6176], ["Zn", 0.9707, 0.0802, 0.7371], ["Al", 0.3661, 0.6754, 0.9022], ["O", 0.7166, 0.9687, 0.8249], ["Zn", 0.2012, 0.8593, 0.7983], ["O", 0.0447, 0.6185, 0.7129], ["Al", 0.2094, 0.3275, 0.6886], ["O", 0.2148, 0.6844, 0.9175], ["O", 0.0171, 0.4942, 0.965], ["Zn", 0.5851, 0.5211, 0.7975], ["O", 0.2914, 0.6582, 0.7168], ["O", 0.8296, 0.3315, 0.8186], ["O", 0.1684, 0.8267, 0.9665], ["O", 0.3576, 0.8411, 0.8193], ["O", 0.7435, 0.0246, 0.6765], ["Zn", 0.4509, 0.1495, 0.9306], ["Al", 0.3141, 0.8163, 0.6379], ["O", 0.1648, 0.7989, 0.8644], ["O", 0.5674, 0.7844, 0.7138], ["O", 0.3192, 0.4132, 0.863], ["O", 0.052, 0.9595, 0.7338], ["O", 0.2736, 0.4976, 0.6691], ["Al", 0.2377, 0.6942, 0.8437], ["O", 0.1686, 0.3431, 0.9652], ["O", 0.3157, 0.5053, 0.9176], ["O", 0.5114, 0.8002, 0.924], ["Al", 0.6091, 0.2371, 0.7124], ["Zn", 0.6101, 0.1147, 0.8802], ["O", 0.0029, 0.4882, 0.6178], ["Zn", 0.8685, 0.1653, 0.8295], ["O", 0.41, 0.8418, 0.6727], ["Al", 0.4658, 0.427, 0.7408], ["O", 0.9885, 0.2323, 0.8653], ["Al", 0.5493, 0.9492, 0.8109], ["O", 0.1579, 0.8225, 0.6174], ["Al", 0.5895, 0.6993, 0.941], ["Al", 0.4028, 0.5701, 0.6408], ["O", 0.8219, 0.0404, 0.9138], ["Al", 0.3188, 0.3556, 0.8992], ["Zn", 0.4323, 0.225, 0.6513], ["O", 0.1618, 0.3373, 0.6163], ["O", 0.1174, 0.5214, 0.8625], ["Zn", 0.8307, 0.3419, 0.9414], ["O", 0.1502, 0.5126, 0.7702], ["O", 0.6863, 0.8381, 0.6189], ["O", 0.5255, 0.8297, 0.7796], ["O", 0.338, 0.6715, 0.6193], ["O", 0.3358, 0.1663, 0.9646], ["O", 0.5191, 0.5403, 0.9643], ["O", 0.6272, 0.1318, 0.9187], ["Al", 0.7435, 0.3729, 0.6516], ["O", 0.0681, 0.258, 0.7158], ["O", 0.3782, 0.4471, 0.7121], ["Zn", 0.8157, 0.014, 0.6398], ["O", 0.8231, 0.4767, 0.9117], ["Zn", 0.9647, 0.4689, 0.8878], ["O", 0.8578, 0.6438, 0.8655], ["O", 0.3117, 0.6637, 0.9657], ["O", 0.3442, 0.3296, 0.7698], ["O", 0.967, 0.8477, 0.8203], ["Zn", 0.0057, 0.4679, 0.8021], ["Al", 0.2369, 0.7592, 0.6937], ["O", 0.6583, 0.3323, 0.6191], ["O", 0.0791, 0.6612, 0.819], ["Zn", 0.7868, 0.8362, 0.8227], ["Zn", 0.0548, 0.9097, 0.695], ["O", 0.7946, 0.3477, 0.7174], ["O", 0.5814, 0.1024, 0.7881], ["O", 0.4577, 0.9712, 0.6194], ["O", 0.5968, 0.6393, 0.8285], ["O", 0.8519, 0.6822, 0.9665], ["O", 0.0052, 0.789, 0.9155], ["O", 0.5912, 0.2699, 0.6752], ["O", 0.5962, 0.584, 0.7587], ["O", 0.6821, 0.6444, 0.9176], ["Zn", 0.6377, 0.0326, 0.7549], ["Al", 0.0087, 0.8245, 0.952], ["Zn", 0.3363, 0.6822, 0.7869], ["Al", 0.5756, 0.9289, 0.6935], ["O", 0.0065, 0.0306, 0.6182], ["Al", 0.1722, 0.817, 0.9008], ["Al", 0.9921, 0.7118, 0.644], ["O", 0.2858, 0.0375, 0.7736], ["O", 0.4503, 0.3175, 0.9122], ["Al", 0.4243, 0.623, 0.697], ["O", 0.8448, 0.6707, 0.6184], ["O", 0.5106, 0.2822, 0.7386], ["O", 0.5699, 0.0568, 0.7181]]}, "structure_after_r2scan": {"lattice_angstrom": [[9.228, 5.328, 0.0], [-9.228, 5.328, 0.0], [0.0, 0.0, 47.013]], "sites_fractional": [["Si", 0.0004, 0.4986, 0.5828], ["Si", 0.1639, 0.8336, 0.5825], ["Si", 0.9989, 0.0036, 0.583], ["Si", 0.1655, 0.3345, 0.5805], ["Si", 0.3345, 0.6668, 0.5825], ["Si", 0.3291, 0.1668, 0.5829], ["Si", 0.4969, 0.4979, 0.583], ["Si", 0.6689, 0.8322, 0.5838], ["Si", 0.4922, 0.9949, 0.5849], ["Si", 0.665, 0.3328, 0.584], ["Si", 0.8344, 0.6667, 0.5837], ["Si", 0.8335, 0.169, 0.5822], ["C", 0.1672, 0.6671, 0.5698], ["C", 0.3308, 0.0008, 0.5699], ["C", 0.1656, 0.1674, 0.5687], ["C", 0.3327, 0.5011, 0.569], ["C", 0.5011, 0.8334, 0.5704], ["C", 0.4985, 0.332, 0.5702], ["C", 0.6663, 0.6645, 0.5704], ["C", 0.8319, 0.0007, 0.5697], ["C", 0.6624, 0.164, 0.5711], ["C", 0.833, 0.4993, 0.5703], ["C", 0.9984, 0.8352, 0.57], ["C", 0.9989, 0.3337, 0.5683], ["Si", 0.1668, 0.6665, 0.5295], ["Si", 0.3331, 0.0003, 0.5297], ["Si", 0.1664, 0.1663, 0.529], ["Si", 0.3334, 0.5006, 0.5291], ["Si", 0.5005, 0.8336, 0.5299], ["Si", 0.4999, 0.333, 0.5297], ["Si", 0.6667, 0.6662, 0.5299], ["Si", 0.8329, 0.9999, 0.5295], ["Si", 0.6653, 0.1656, 0.5301], ["Si", 0.8331, 0.4997, 0.5298], ["Si", 0.9996, 0.8338, 0.5296], ["Si", 0.9996, 0.3334, 0.5288], ["C", 0.1667, 0.5, 0.5161], ["C", 0.3333, 0.8333, 0.5161], ["C", 0.1667, 1.0, 0.5161], ["C", 0.3333, 0.3333, 0.5161], ["C", 0.5, 0.6667, 0.5161], ["C", 0.5, 0.1667, 0.5161], ["C", 0.6667, 0.5, 0.5161], ["C", 0.8333, 0.8333, 0.5161], ["C", 0.6667, 1.0, 0.5161], ["C", 0.8333, 0.3333, 0.5161], ["C", 0.0, 0.6667, 0.5161], ["C", 0.0, 0.1667, 0.5161], ["Si", 0.1667, 0.5, 0.4758], ["Si", 0.3333, 0.8333, 0.4758], ["Si", 0.1667, 1.0, 0.4758], ["Si", 0.3333, 0.3333, 0.4758], ["Si", 0.5, 0.6667, 0.4758], ["Si", 0.5, 0.1667, 0.4758], ["Si", 0.6667, 0.5, 0.4758], ["Si", 0.8333, 0.8333, 0.4758], ["Si", 0.6667, 1.0, 0.4758], ["Si", 0.8333, 0.3333, 0.4758], ["Si", 0.0, 0.6667, 0.4758], ["Si", 0.0, 0.1667, 0.4758], ["C", 0.1667, 0.6667, 0.4624], ["C", 0.3333, 0.0, 0.4624], ["C", 0.1667, 0.1667, 0.4624], ["C", 0.3333, 0.5, 0.4624], ["C", 0.5, 0.8333, 0.4624], ["C", 0.5, 0.3333, 0.4624], ["C", 0.6667, 0.6667, 0.4624], ["C", 0.8333, 0.0, 0.4624], ["C", 0.6667, 0.1667, 0.4624], ["C", 0.8333, 0.5, 0.4624], ["C", 0.0, 0.8333, 0.4624], ["C", 0.0, 0.3333, 0.4624], ["Si", 0.1667, 0.6667, 0.4222], ["Si", 0.3333, 0.0, 0.4222], ["Si", 0.1667, 0.1667, 0.4222], ["Si", 0.3333, 0.5, 0.4222], ["Si", 0.5, 0.8333, 0.4222], ["Si", 0.5, 0.3333, 0.4222], ["Si", 0.6667, 0.6667, 0.4222], ["Si", 0.8333, 0.0, 0.4222], ["Si", 0.6667, 0.1667, 0.4222], ["Si", 0.8333, 0.5, 0.4222], ["Si", 0.0, 0.8333, 0.4222], ["Si", 0.0, 0.3333, 0.4222], ["C", 1.0, 0.5, 0.409], ["C", 0.1667, 0.8333, 0.409], ["C", 0.0, 0.0, 0.409], ["C", 0.1667, 0.3333, 0.409], ["C", 0.3333, 0.6667, 0.409], ["C", 0.3333, 0.1667, 0.409], ["C", 0.5, 0.5, 0.409], ["C", 0.6667, 0.8333, 0.409], ["C", 0.5, 1.0, 0.409], ["C", 0.6667, 0.3333, 0.409], ["C", 0.8333, 0.6667, 0.409], ["C", 0.8333, 0.1667, 0.409], ["Si", 1.0, 0.5, 0.3687], ["Si", 0.1667, 0.8333, 0.3687], ["Si", 0.0, 0.0, 0.3687], ["Si", 0.1667, 0.3333, 0.3687], ["Si", 0.3333, 0.6667, 0.3687], ["Si", 0.3333, 0.1667, 0.3687], ["Si", 0.5, 0.5, 0.3687], ["Si", 0.6667, 0.8333, 0.3687], ["Si", 0.5, 1.0, 0.3687], ["Si", 0.6667, 0.3333, 0.3687], ["Si", 0.8333, 0.6667, 0.3687], ["Si", 0.8333, 0.1667, 0.3687], ["C", 0.1667, 0.6667, 0.3553], ["C", 0.3333, 0.0, 0.3553], ["C", 0.1667, 0.1667, 0.3553], ["C", 0.3333, 0.5, 0.3553], ["C", 0.5, 0.8333, 0.3553], ["C", 0.5, 0.3333, 0.3553], ["C", 0.6667, 0.6667, 0.3553], ["C", 0.8333, 0.0, 0.3553], ["C", 0.6667, 0.1667, 0.3553], ["C", 0.8333, 0.5, 0.3553], ["C", 0.0, 0.8333, 0.3553], ["C", 0.0, 0.3333, 0.3553], ["H", 0.1667, 0.6667, 0.3325], ["H", 0.3333, 0.0, 0.3325], ["H", 0.1667, 0.1667, 0.3325], ["H", 0.3333, 0.5, 0.3325], ["H", 0.5, 0.8333, 0.3325], ["H", 0.5, 0.3333, 0.3325], ["H", 0.6667, 0.6667, 0.3325], ["H", 0.8333, 0.0, 0.3325], ["H", 0.6667, 0.1667, 0.3325], ["H", 0.8333, 0.5, 0.3325], ["H", 0.0, 0.8333, 0.3325], ["H", 0.0, 0.3333, 0.3325], ["Si", 0.0024, 0.4983, 0.9993], ["Si", 0.168, 0.8312, 0.0023], ["Si", 0.0024, 0.998, 0.0004], ["Si", 0.1657, 0.3342, 0.0], ["Si", 0.3309, 0.6648, 0.0005], ["Si", 0.336, 0.1669, 0.9994], ["Si", 0.5037, 0.5069, 0.9987], ["Si", 0.671, 0.8361, 0.0002], ["Si", 0.4988, 0.9953, 1.0], ["Si", 0.665, 0.3331, 0.9991], ["Si", 0.8349, 0.6658, 0.0006], ["Si", 0.8285, 0.1639, 0.999], ["C", 0.1662, 0.6648, 0.0143], ["C", 0.3348, 0.9999, 0.0134], ["C", 0.168, 0.1671, 0.0126], ["C", 0.3341, 0.5001, 0.0128], ["C", 0.5011, 0.8308, 0.0133], ["C", 0.5004, 0.3368, 0.0122], ["C", 0.6694, 0.6689, 0.0133], ["C", 0.8365, 0.0016, 0.0128], ["C", 0.6635, 0.1652, 0.0128], ["C", 0.8344, 0.4983, 0.0125], ["C", 0.0015, 0.8326, 0.0142], ["C", 0.9975, 0.3302, 0.013], ["Si", 0.1662, 0.6658, 0.054], ["Si", 0.334, 0.0003, 0.0536], ["Si", 0.1668, 0.1668, 0.0533], ["Si", 0.3337, 0.5001, 0.0533], ["Si", 0.5001, 0.8326, 0.0535], ["Si", 0.5001, 0.3343, 0.0529], ["Si", 0.6669, 0.6669, 0.0535], ["Si", 0.8341, 0.0005, 0.0533], ["Si", 0.6659, 0.1665, 0.0532], ["Si", 0.8336, 0.4993, 0.0531], ["Si", 0.0001, 0.8331, 0.054], ["Si", 0.999, 0.3324, 0.0532], ["C", 0.1667, 0.5, 0.0668], ["C", 0.3333, 0.8333, 0.0668], ["C", 0.1667, 1.0, 0.0668], ["C", 0.3333, 0.3333, 0.0668], ["C", 0.5, 0.6667, 0.0668], ["C", 0.5, 0.1667, 0.0668], ["C", 0.6667, 0.5, 0.0668], ["C", 0.8333, 0.8333, 0.0668], ["C", 0.6667, 1.0, 0.0668], ["C", 0.8333, 0.3333, 0.0668], ["C", 0.0, 0.6667, 0.0668], ["C", 0.0, 0.1667, 0.0668], ["Si", 0.1667, 0.5, 0.1071], ["Si", 0.3333, 0.8333, 0.1071], ["Si", 0.1667, 1.0, 0.1071], ["Si", 0.3333, 0.3333, 0.1071], ["Si", 0.5, 0.6667, 0.1071], ["Si", 0.5, 0.1667, 0.1071], ["Si", 0.6667, 0.5, 0.1071], ["Si", 0.8333, 0.8333, 0.1071], ["Si", 0.6667, 1.0, 0.1071], ["Si", 0.8333, 0.3333, 0.1071], ["Si", 0.0, 0.6667, 0.1071], ["Si", 0.0, 0.1667, 0.1071], ["C", 0.1667, 0.6667, 0.1205], ["C", 0.3333, 0.0, 0.1205], ["C", 0.1667, 0.1667, 0.1205], ["C", 0.3333, 0.5, 0.1205], ["C", 0.5, 0.8333, 0.1205], ["C", 0.5, 0.3333, 0.1205], ["C", 0.6667, 0.6667, 0.1205], ["C", 0.8333, 0.0, 0.1205], ["C", 0.6667, 0.1667, 0.1205], ["C", 0.8333, 0.5, 0.1205], ["C", 0.0, 0.8333, 0.1205], ["C", 0.0, 0.3333, 0.1205], ["Si", 0.1667, 0.6667, 0.1607], ["Si", 0.3333, 0.0, 0.1607], ["Si", 0.1667, 0.1667, 0.1607], ["Si", 0.3333, 0.5, 0.1607], ["Si", 0.5, 0.8333, 0.1607], ["Si", 0.5, 0.3333, 0.1607], ["Si", 0.6667, 0.6667, 0.1607], ["Si", 0.8333, 0.0, 0.1607], ["Si", 0.6667, 0.1667, 0.1607], ["Si", 0.8333, 0.5, 0.1607], ["Si", 0.0, 0.8333, 0.1607], ["Si", 0.0, 0.3333, 0.1607], ["C", 1.0, 0.5, 0.1739], ["C", 0.1667, 0.8333, 0.1739], ["C", 0.0, 0.0, 0.1739], ["C", 0.1667, 0.3333, 0.1739], ["C", 0.3333, 0.6667, 0.1739], ["C", 0.3333, 0.1667, 0.1739], ["C", 0.5, 0.5, 0.1739], ["C", 0.6667, 0.8333, 0.1739], ["C", 0.5, 1.0, 0.1739], ["C", 0.6667, 0.3333, 0.1739], ["C", 0.8333, 0.6667, 0.1739], ["C", 0.8333, 0.1667, 0.1739], ["Si", 1.0, 0.5, 0.2142], ["Si", 0.1667, 0.8333, 0.2142], ["Si", 0.0, 0.0, 0.2142], ["Si", 0.1667, 0.3333, 0.2142], ["Si", 0.3333, 0.6667, 0.2142], ["Si", 0.3333, 0.1667, 0.2142], ["Si", 0.5, 0.5, 0.2142], ["Si", 0.6667, 0.8333, 0.2142], ["Si", 0.5, 1.0, 0.2142], ["Si", 0.6667, 0.3333, 0.2142], ["Si", 0.8333, 0.6667, 0.2142], ["Si", 0.8333, 0.1667, 0.2142], ["C", 0.1667, 0.6667, 0.2276], ["C", 0.3333, 0.0, 0.2276], ["C", 0.1667, 0.1667, 0.2276], ["C", 0.3333, 0.5, 0.2276], ["C", 0.5, 0.8333, 0.2276], ["C", 0.5, 0.3333, 0.2276], ["C", 0.6667, 0.6667, 0.2276], ["C", 0.8333, 0.0, 0.2276], ["C", 0.6667, 0.1667, 0.2276], ["C", 0.8333, 0.5, 0.2276], ["C", 0.0, 0.8333, 0.2276], ["C", 0.0, 0.3333, 0.2276], ["H", 0.1667, 0.6667, 0.2504], ["H", 0.3333, 0.0, 0.2504], ["H", 0.1667, 0.1667, 0.2504], ["H", 0.3333, 0.5, 0.2504], ["H", 0.5, 0.8333, 0.2504], ["H", 0.5, 0.3333, 0.2504], ["H", 0.6667, 0.6667, 0.2504], ["H", 0.8333, 0.0, 0.2504], ["H", 0.6667, 0.1667, 0.2504], ["H", 0.8333, 0.5, 0.2504], ["H", 0.0, 0.8333, 0.2504], ["H", 0.0, 0.3333, 0.2504], ["O", 0.4015, 0.6944, 0.867], ["Al", 0.9055, 0.4788, 0.6936], ["O", 0.4845, 0.9685, 0.965], ["O", 0.2432, 0.1796, 0.6707], ["O", 0.049, 0.2312, 0.6601], ["O", 0.0176, 0.9844, 0.965], ["Zn", 0.1888, 0.3382, 0.7818], ["Al", 0.3243, 0.825, 0.9471], ["Al", 0.4236, 0.2038, 0.7726], ["O", 0.8909, 0.348, 0.6652], ["Al", 0.0076, 0.7251, 0.8426], ["Al", 0.6832, 0.0051, 0.9381], ["Zn", 0.8951, 0.1967, 0.6917], ["O", 0.9617, 0.8367, 0.6633], ["O", 0.7985, 0.9829, 0.7538], ["Al", 0.6462, 0.2275, 0.8139], ["Al", 0.9744, 0.1841, 0.902], ["Zn", 0.1716, 0.1704, 0.9478], ["O", 0.2929, 0.5447, 0.822], ["Zn", 0.7493, 0.7256, 0.6511], ["Al", 0.1381, 0.3656, 0.8477], ["Al", 0.0033, 0.3372, 0.6358], ["Al", 0.1948, 0.9194, 0.7411], ["O", 0.153, 0.7093, 0.6599], ["O", 0.5557, 0.6509, 0.6655], ["Zn", 0.6534, 0.7754, 0.7501], ["Al", 0.4295, 0.5688, 0.8462], ["O", 0.4787, 0.4923, 0.6173], ["O", 0.1459, 0.1955, 0.9088], ["O", 0.5869, 0.1173, 0.8443], ["O", 0.681, 0.8486, 0.9649], ["O", 0.0053, 0.3552, 0.9175], ["O", 0.6616, 0.3332, 0.9642], ["O", 0.1675, 0.7572, 0.7578], ["Zn", 0.6121, 0.4406, 0.9363], ["O", 0.8401, 0.5485, 0.6661], ["O", 0.2509, 0.9089, 0.7064], ["Al", 0.1578, 0.6066, 0.7402], ["O", 0.3055, 0.169, 0.6181], ["Al", 0.154, 0.4768, 0.942], ["O", 0.8026, 0.1508, 0.9645], ["O", 0.0676, 0.2865, 0.8134], ["O", 0.5484, 0.3079, 0.8], ["O", 0.3183, 0.9452, 0.9196], ["Al", 0.8346, 0.6297, 0.902], ["Al", 0.1498, 0.1742, 0.6363], ["O", 0.8517, 0.1852, 0.6173], ["Zn", 0.9761, 0.0758, 0.7361], ["Al", 0.3717, 0.6708, 0.9032], ["O", 0.7162, 0.9562, 0.8258], ["Zn", 0.2307, 0.8456, 0.7951], ["O", 0.0542, 0.6042, 0.7113], ["Al", 0.209, 0.3202, 0.6881], ["O", 0.2187, 0.6812, 0.9173], ["O", 0.0165, 0.4916, 0.9646], ["Zn", 0.5852, 0.5068, 0.7972], ["O", 0.301, 0.6516, 0.7161], ["O", 0.8326, 0.3215, 0.8158], ["O", 0.1655, 0.8241, 0.9665], ["O", 0.3704, 0.8284, 0.8195], ["O", 0.7467, 0.0203, 0.6758], ["Zn", 0.4517, 0.1441, 0.9322], ["Al", 0.318, 0.813, 0.6373], ["O", 0.1769, 0.795, 0.8639], ["O", 0.5752, 0.7773, 0.713], ["O", 0.3129, 0.3956, 0.8633], ["O", 0.0758, 0.9768, 0.73], ["O", 0.2854, 0.4913, 0.6682], ["Al", 0.2439, 0.6839, 0.8437], ["O", 0.1657, 0.3399, 0.9649], ["O", 0.3125, 0.4972, 0.9176], ["O", 0.5215, 0.7957, 0.9235], ["Al", 0.6079, 0.2284, 0.7117], ["Zn", 0.6109, 0.1165, 0.8813], ["O", 0.0031, 0.4857, 0.6175], ["Zn", 0.8647, 0.1557, 0.8295], ["O", 0.4156, 0.8335, 0.6719], ["Al", 0.4664, 0.4166, 0.7402], ["O", 0.9827, 0.2198, 0.8652], ["Al", 0.556, 0.9289, 0.809], ["O", 0.1617, 0.8229, 0.6174], ["Al", 0.6009, 0.698, 0.941], ["Al", 0.4144, 0.5744, 0.6402], ["O", 0.8213, 0.0339, 0.9142], ["Al", 0.3163, 0.3467, 0.9001], ["Zn", 0.4252, 0.2064, 0.6509], ["O", 0.1585, 0.3314, 0.6158], ["O", 0.111, 0.5088, 0.8603], ["Zn", 0.8275, 0.3309, 0.9418], ["O", 0.1588, 0.5036, 0.7697], ["O", 0.6833, 0.8319, 0.6185], ["O", 0.5312, 0.8088, 0.7791], ["O", 0.342, 0.6696, 0.6188], ["O", 0.3333, 0.1623, 0.9646], ["O", 0.5233, 0.5382, 0.9638], ["O", 0.6257, 0.1248, 0.9195], ["Al", 0.7404, 0.3699, 0.6513], ["O", 0.0689, 0.2575, 0.7153], ["O", 0.3816, 0.436, 0.711], ["Zn", 0.808, 0.0082, 0.6384], ["O", 0.8119, 0.4626, 0.914], ["Zn", 0.9529, 0.4623, 0.8856], ["O", 0.8845, 0.6095, 0.8677], ["O", 0.3111, 0.6629, 0.9655], ["O", 0.3415, 0.3178, 0.7687], ["O", 0.9507, 0.8273, 0.8251], ["Zn", 0.0138, 0.463, 0.8027], ["Al", 0.2404, 0.7487, 0.6929], ["O", 0.6577, 0.33, 0.6188], ["O", 0.0916, 0.661, 0.8176], ["Zn", 0.776, 0.8177, 0.8269], ["Zn", 0.1067, 0.9613, 0.689], ["O", 0.7914, 0.3444, 0.7169], ["O", 0.59, 0.0847, 0.7884], ["O", 0.4593, 0.9705, 0.6191], ["O", 0.5932, 0.6166, 0.8297], ["O", 0.8501, 0.6809, 0.9661], ["O", 0.007, 0.7825, 0.9152], ["O", 0.5863, 0.2617, 0.6745], ["O", 0.5959, 0.5719, 0.7586], ["O", 0.6869, 0.641, 0.9161], ["Zn", 0.6481, 0.0291, 0.7538], ["Al", 0.0073, 0.822, 0.9517], ["Zn", 0.3482, 0.6552, 0.7867], ["Al", 0.5797, 0.9206, 0.693], ["O", 0.0037, 0.027, 0.6179], ["Al", 0.1753, 0.8116, 0.9003], ["Al", 0.9985, 0.7124, 0.644], ["O", 0.2919, 0.0234, 0.7721], ["O", 0.4501, 0.3106, 0.9122], ["Al", 0.432, 0.615, 0.6964], ["O", 0.8504, 0.6712, 0.6185], ["O", 0.508, 0.2707, 0.7376], ["O", 0.576, 0.0502, 0.7174]]}, "definitions": "The barrier for holes is the channel's valence edge less the insulator's, and that for electrons is the insulator's conduction edge less the channel's. By our own rule, the glass's valence edge passes over one filled level for every 20 anions, which in oxides usually puts it 0.2 to 0.7 eV under the highest, and with nitrogen can put it further. Its conduction edge passes over up to as many empty levels that are spread over fewer than ten atoms.", "run_times": ["r²SCAN and HSE06 on the channel's crystal (8 atoms): 8 s on 16 vCPUs (Intel Xeon).", "melt, quench and vibrations of the glass with PET-MAD, 6 runs (131 atoms): 1,614 to 3,721 s each on 4 vCPUs (AMD EPYC, Intel Xeon).", "r²SCAN relaxation of the glass in the DFT code, 6 runs (131 atoms): 210 to 598 s each on 16 vCPUs (AMD EPYC, Intel Xeon).", "levels of the glass in the DFT code, once with HSE06 and twice with dielectric-dependent PBE0, 6 runs (131 atoms): 362 to 764 s each on 16 vCPUs (AMD EPYC, Intel Xeon).", "melt and quench of the insulator on the channel with PET-MAD, 10 runs (302 atoms): 1,269 to 4,414 s each on 16 vCPUs (AMD EPYC).", "r²SCAN relaxation of the stack in the DFT code, 10 runs (398 atoms): 217 to 685 s each on 16 vCPUs (Intel Xeon)."]}